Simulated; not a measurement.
{"formula": "C24H10Cr2F4O10P2", "space_group": "P-1", "property": "refractive index and optical absorption", "method": {"name": "r²SCAN+rVV10 by independent particles, moved to HSE06's gap, without excitons, local fields, phonons or spin–orbit coupling", "program": "dft", "known_error": "In our tests on three crystals of molecules or rare-gas atoms the refractive index was 6 to 9% too high, partly because their relaxed cells are denser than the measured ones."}, "notes": ["The onsets rest on HSE06's gap, which is too narrow in such crystals, and leave out excitons, which lower a real edge and so take back much of that error, or reverse it. In our two tests, that gap lay 0.3 and 0.4 eV above the measured edge of absorption.", "The remaining notes are on the crystal's structure and ground state.", "In a crystal of molecules, the gap in r²SCAN+rVV10 was typically 35 to 45% narrower than by G₀W₀ in our tests."], "structure": {"cell": {"a": 8.149, "b": 8.887, "c": 10.06, "alpha": 114.55, "beta": 102.04, "gamma": 90.62}, "sites": [["Cr", "2i", 0.1914, 0.1841, 0.3571], ["H", "2i", 0.1321, 0.3885, 0.0819], ["H", "2i", 0.1994, 0.6453, 0.315], ["H", "2i", 0.2225, 0.3714, 0.8571], ["H", "2i", 0.3833, 0.6167, 0.8676], ["H", "2i", 0.4488, 0.8756, 0.0974], ["C", "2i", 0.0355, 0.0126, 0.1999], ["C", "2i", 0.0551, 0.3405, 0.3312], ["C", "2i", 0.0728, 0.1782, 0.4962], ["C", "2i", 0.2032, 0.4947, 0.0863], ["C", "2i", 0.241, 0.6403, 0.2185], ["C", "2i", 0.2533, 0.4855, 0.9598], ["C", "2i", 0.3176, 0.1882, 0.2203], ["C", "2i", 0.3294, 0.7791, 0.2239], ["C", "2i", 0.3406, 0.3598, 0.517], ["C", "2i", 0.3424, 0.6231, 0.9651], ["C", "2i", 0.3799, 0.7698, 0.0959], ["C", "2i", 0.4022, 0.9558, 0.564], ["P", "2i", 0.3586, 0.9822, 0.3807], ["O", "2i", -0.0018, 0.1796, 0.5816], ["O", "2i", 0.0312, 0.5619, 0.6803], ["O", "2i", 0.061, 0.09, 0.8955], ["O", "2i", 0.3959, 0.1861, 0.1375], ["O", "2i", 0.4248, 0.4712, 0.6149], ["F", "2i", 0.3178, 0.0593, 0.6621], ["F", "2i", 0.363, 0.8013, 0.5515]], "relaxed_in": "r²SCAN+rVV10", "starting_structure": "a measured one from the Crystallography Open Database"}, "values": {"refractive_index_at_long_wavelengths": 1.89, "electronic_permittivity": 3.56, "refractive_index_at_589_nm": 1.96, "refractive_index_at_589_nm_by_polarisation": {"at 47° from a": 1.85, "at 43° from a": 1.98, "at 51° from c": 2.05}, "birefringence_at_long_wavelengths": 0.184, "birefringence_at_589_nm": 0.2, "abbe_number": 16, "onset_of_direct_absorption_at_1_per_μm_eV": 4.1, "onset_above_band_gap_eV": 0.01, "onset_of_direct_absorption_at_10_per_μm_eV": 4.12, "direct_absorption_at_589_nm_per_μm": 0, "efficiency_of_an_ideal_solar_cell_0.5_μm_thick_by_direct_absorption_percent": 0.0}, "ground_state": {"method": "r²SCAN+rVV10", "program": "dft", "energy_above_hull_meV_per_atom": 521, "magnetic_order": "none"}, "notes_on_the_results": {"notes": ["Every transition is moved up by 0.85 eV, which makes the least direct gap 4.10 eV, as in HSE06. That is also its band gap, to within 0.02 eV.", "The transition across r²SCAN+rVV10's least direct gap, at Γ, is weak: its Kane energy 2|p|²/m is 0.58 eV, as a mean over polarisations. The first transition at that point whose mean Kane energy is 1 eV or more lies 1.06 eV higher. But absorption is strong just above that gap, so the transition across the least direct gap doesn't describe the edge.", "Some polarisation reaches 1 per μm at 4.10 eV, and at 4.40 eV all of them do, a spread of 0.30 eV. The first polarisation lies at 19° from a and the last at 37° from c, 42° apart.", "Up to 11 eV, the mean ε₂, smoothed by 0.1 eV, has peaks of 9.2 at 5.3 eV and 1.1 at 7.6 eV.", "The remaining notes are on the crystal's structure and ground state.", "Its volume ends 5% smaller than in the measured structure from which it began. The calculation leaves out thermal and zero-point expansion."]}, "run_times": {"this_property": ["HSE06 single point with band energies (52 atoms, 12 k-points, bands at 6 k-points): 54 s on 32 vCPUs (Intel Xeon).", "r²SCAN+rVV10 single point with independent-particle optics (52 atoms, 36 k-points, 269 bands, k·p interpolation between the k-points): 1.9 min on 16 vCPUs (Intel Xeon).", "r²SCAN+rVV10 single point with independent-particle optics (52 atoms, 36 k-points, 1 k-point for the optics, 88 empty bands): 69 s on 16 vCPUs (Intel Xeon).", "Together these used 77 vCPU-minutes."]}}